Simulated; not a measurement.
{"film": "amorphous In–Ga oxide (In:Ga = 1:1)", "defect": "two H in an oxygen vacancy", "method": "Plane-wave PAW DFT in VASP 6.6.1, with the potentials In_d, Ga_d_GW, Zn, O and H, at 450 eV, in a periodic amorphous cell of about 72 metal atoms, made self-consistent at the one k-point (¼, ¼, ¼). Each run begins with a rough one in PBEsol, which in a charged cell gives a BRMIX warning, as it starts from neutral atoms. Every run is a single point at a structure that r²SCAN relaxed in our DFT code, in a cell that a learned potential had quenched. A defect's structure is a minimum from a search about one site. It needn't be the lowest there, nor its charge the stable one. The cell has one defect for about 100 O, and a uniform background cancels any charge. Its O are matched to the perfect film's by the least movement, which also names any vacant site, and a distance from the defect is from the nearest of that site and its H. r²SCAN and LAK are meta-GGAs, and HSE06 is a screened hybrid. A shift is a core electron's binding energy, as XPS sees it, less its element's mean in the perfect cell. An initial-state shift has no hole, and is that of the depth of r²SCAN's 1s level, for the metals too. A shift with the hole comes from the cost in total energy of taking an electron from one atom's O 1s, In 3d, Ga 2p or Zn 2p shell and out of the cell, while the valence electrons relax, without spin, and the atoms and the other core electrons are held. That cost less the 1s level's depth is set against its mean over eight O, or two atoms of that metal, drawn at random from the perfect cell, and the difference is added to the initial-state shift. A defect's cell is aligned with the perfect one on the levels of the half of the atoms that lie furthest from the defect. The atoms described are any hydroxyl's O, the nearest metal to any H on metal and, where electrons are trapped, the nearby metal or pair of metals whose spheres gain most s electrons in r²SCAN. Beside an H, those must also match the metals that hold the electrons in our DFT code. If that leaves no O or no metal, the most changed one is added, which is that within 4 Å whose 1s level the defect moves most, up or down. In, Ga and Zn count as bonded to O within 2.65, 2.35 and 2.5 Å, and to H within 2.45, 2.2 and 2.25, and H to O within 1.3.", "film's_making": "The film is modelled by 8 cubic, periodic and stoichiometric cells of 180 atoms, with no surface and no hydrogen of their own. A learned potential cooled each from a melt, at 10 K/ps from 1,900 to 700 K, at no pressure. r²SCAN relaxed the cells to zero pressure, though a cube keeps a shear stress of about 1 GPa, and aged them: it put a vacancy (neutral, and +2) or a proton at each O, or a hydride beside each metal atom, relaxed, undid that and relaxed again, and kept any form that was over 0.04 eV lower with no O–O or metal–metal bond. A wider search can still find lower ones. A sputtered or ALD film isn't made so, and its structure may differ.", "known_errors": "An initial-state shift can have the wrong sign beside a defect: in our first 450 or so defects, r²SCAN's hole added 0.4 to 1.0 eV at a hydroxyl, and took 0.3 to 1.0 eV from a metal with trapped electrons, 0.2 ± 0.1 from a hydride's metal and 0.1 ± 0.2 from an O beside a vacancy. Beside a charged defect that was alone, with no free carriers, the shifts would be roughly 0.2 eV higher for each positive charge and lower for each negative one, which can be 100% of them, and that isn't added. The few drawn atoms leave the zero of the shifts with a hole unsure by about 0.04 eV, or 8% of a shift of 0.5 eV. In five defects' cells, a cutoff of 600 eV or four k-points moved r²SCAN's shifts by at most 0.01 eV, or 2% of their mean size. Between gases, such shifts were within about 5% of those of PySCF with all electrons, though each metal had only two or three gases. No larger cell was tried, and no second code has repeated a film.", "lab_check": "Against hydroxyls' measured O 1s shifts in eight crystalline hydroxides and oxyhydroxides, r²SCAN's were 14% (0.16 eV) off on average, mostly too small, which passes our bar of 25%. LAK's and HSE06's were 12% off. In amorphous InGaZnO₄, ZnGa₂O₄ and ZnAl₂O₄, seven separations of O 1s from a metal's line, less the same in that metal's own oxide, were 92% (0.23 eV) off in r²SCAN, which misses that bar, though the sources themselves scatter by 0.1 to 0.3 eV. The shifts of metal–metal bonds in GaSe and InSe had the right sign and were 33% too small, but are too few for a test. No shift at a vacancy or a hydride was checked.", "series": "XPS shifts: pairs of H in oxygen vacancies in amorphous In–Ga oxide (In:Ga = 1:1)", "cell": {"name": "cell 4, site 131", "atoms_with_no_defect": "In36 Ga36 O108", "side_Å": 13.31, "film's_density_g/cm³": 6.02}, "charge": "+2", "hydrogen_is": "one H on metal and a hydroxyl", "metals_about_the_vacant_site_in_the_perfect_film": "In2Ga", "atoms_within_4_Å_of_the_defect_or_described_below,_by_their_numbers_in_this_cell,_xyz_in_Å": "the vacant site: 0.21 -0.07 0.23; H 179: 0.00 0.00 0.00; H 180: -2.30 0.01 -1.24; O 150: -2.88 -0.31 -0.52; Ga 51: 0.29 1.04 -1.26; O 148: -1.02 0.57 -2.53; In 29: 1.11 0.69 2.15; In 7: -1.52 -1.45 0.83; O 100: -0.66 -0.38 2.53; O 160: -3.70 -0.08 -3.40; O 103: 2.63 0.98 0.81; In 9: -4.67 -1.19 -1.91; In 27: -2.56 1.79 -3.36; O 127: 0.00 2.76 -0.79; O 109: 1.77 0.59 -2.22; In 16: -4.27 1.09 0.61; O 131: 2.95 -1.76 -0.47; O 114: 0.28 -1.91 -2.72; O 147: -2.43 -2.76 -3.10; O 134: -2.70 3.28 -1.82; O 139: -2.65 2.45 1.04; O 121: -0.04 2.36 2.54; Ga 62: -0.18 -0.48 -3.81; O 140: -1.28 -3.12 -0.41; Ga 46: -1.64 3.31 -0.27; O 143: -5.12 2.12 -1.04; Ga 48: 3.81 -0.23 0.03; O 86: -5.78 -0.34 -0.33; Ga 47: -0.91 -3.22 -2.18; O 115: -0.56 -3.14 2.07; In 14: 2.33 -1.49 -2.47; O 145: -4.44 -3.05 -0.95; In 31: -1.88 1.46 2.99; O 75: -3.52 0.28 2.42; O 130: -3.07 -2.39 1.83; In 11: -3.14 -1.70 -4.75", "atoms": [{"line": "O 1s of atom 150", "is": "a hydroxyl's O", "neighbours_(and_how_many_O_each_metal_has)": "In at 2.23 Å (5 O), In at 2.27 Å (6 O), In at 2.43 Å (6 O); H at 0.980 Å", "from_the_defect_Å": 0.98, "in_the_perfect_film": "In at 2.06 Å (5 O), In at 2.08 Å (6 O), In at 2.14 Å (6 O)", "moved_from_there_Å": 0.34, "initial-state_shift_in_r²SCAN_eV": 1.03, "of_which_the_change_from_the_perfect_film_eV": 1.5, "shift_with_the_hole_eV": {"r²SCAN": 1.47, "LAK": 1.63, "HSE06": 1.48}}, {"line": "Ga 2p of atom 51", "is": "the nearest metal to an H on metal", "neighbours": "O at 1.81, 1.82 and 1.88 Å; H at 1.66 Å; nearest metal Ga at 3.01 Å", "from_the_defect_Å": 1.66, "in_the_perfect_film": "O at 1.83, 1.85, 1.85 and 1.85 Å; nearest metal Ga at 3.03 Å", "moved_from_there_Å": 0.03, "initial-state_shift_in_r²SCAN_eV": 0.44, "of_which_the_change_from_the_perfect_film_eV": 0.57, "shift_with_the_hole_eV": {"r²SCAN": 0.23, "LAK": 0.21, "HSE06": 0.23}}], "other_atoms_within_4_Å": {"columns": "the atom (and its neighbours), its distance from the defect in Å, its initial-state shift in r²SCAN, and the change in that from the perfect film, in eV", "rows": ["O 148 (InGa2) 1.90 0.52 0.47", "In 29 (4 O, was 5 O) 2.25 0.81 0.81", "In 7 (5 O and 1 H, was 6 O) 2.26 0.41 0.91", "O 100 (In4) 2.49 0.88 0.74", "O 160 (In3Ga) 2.59 0.23 0.22", "O 103 (InGa2) 2.70 0.81 0.56", "In 9 (6 O, was 5 O) 2.75 0.50 0.53", "In 27 (5 O) 2.78 -0.26 0.22", "O 127 (Ga3) 2.87 0.09 -0.06", "O 109 (In2Ga) 2.90 0.14 0.30", "In 16 (6 O) 2.92 0.23 0.47", "O 131 (In2Ga) 3.29 0.12 0.01", "O 114 (InGa2) 3.34 0.07 0.06", "O 147 (InGa2, was In2Ga2) 3.35 -0.39 -0.25", "O 134 (InGa2) 3.35 0.39 0.10", "O 139 (In3Ga, was In2Ga) 3.36 0.10 0.40", "O 121 (In3) 3.37 0.31 0.28", "Ga 62 (4 O) 3.37 0.62 0.32", "O 140 (In2Ga) 3.39 -0.35 0.28", "Ga 46 (4 O) 3.50 0.07 0.00", "O 143 (In2Ga) 3.54 0.19 0.34", "Ga 48 (4 O) 3.60 -0.03 0.21", "O 86 (In3Ga) 3.62 0.63 0.52", "Ga 47 (4 O) 3.64 -0.34 -0.11", "O 115 (In4) 3.66 -0.30 0.09", "In 14 (6 O) 3.71 -0.06 0.03", "O 145 (InGa2) 3.75 -0.50 -0.06", "In 31 (6 O) 3.79 0.66 0.10", "O 75 (In2Ga, was In2Ga2) 3.87 0.02 -0.02", "O 130 (In2Ga) 3.97 -0.63 0.07", "In 11 (6 O) 3.99 0.26 0.12"]}, "initial-state_shifts_in_r²SCAN_of_the_cell's_106_O_other_than_a_hydroxyl's": {"mean_change_from_the_perfect_film_of_the_19_within_4_Å_eV": 0.21, "greatest_eV": {"here": 1.25, "at_the_same_sites_in_the_perfect_film": 0.99}, "number_over_+0.8_eV": {"here": 6, "at_the_same_sites_in_the_perfect_film": 1}}, "rough_addition_to_the_shifts_beside_the_defect_if_it_were_alone,_with_no_background_or_free_carriers,_as_a_point_charge_in_the_film's_calculated_static_permittivity_eV": 0.39, "mean_seconds_for_one_hole_on_16_vCPUs,_with_the_last_two_starting_from_r²SCAN's_orbitals": {"the start in PBEsol": 256, "r²SCAN": 376, "LAK": 449, "HSE06": 2423}, "run_times": ["r²SCAN ground state, with core levels and field gradients, in VASP, 2 runs (180 to 181 atoms): 800 to 871 s each on 16 vCPUs (AMD EPYC).", "single points with a core hole in r²SCAN, then LAK, then HSE06, in VASP, 2 runs (181 atoms): 2,923 to 4,087 s each on 16 vCPUs (AMD EPYC).", "LAK ground state, with core levels and field gradients, in VASP (181 atoms): 1,971 s on 16 vCPUs (AMD EPYC).", "HSE06 ground state, with core levels and field gradients, in VASP (181 atoms): 3,692 s on 16 vCPUs (AMD EPYC)."]}